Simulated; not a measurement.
{"formula": "CaNi2AsP", "space_group": "I4mm", "property": "orbital make-up of the electronic states", "method": {"name": "r²SCAN, with Löwdin's projections of the states", "program": "our DFT code", "known_error": "In our tests on 61 crystals, our DFT code and VASP agreed within 0.05 eV on a centre and 1 point on a share nine times in ten, but another choice of orbitals often changes a share by 10 to 60% of itself, and typically moves a centre by 0.1 eV, or by 0.3 for an early metal's d and 0.7 for a metal's p."}, "notes": ["Our DFT code projects the states on free atoms' orbitals, made orthogonal by Löwdin's method, and our own script averages over energy, so counts and shares are approximate.", "A shell's centre is the mean energy of the middle 80% of its filled states, over all its element's atoms, and its marks are the means around their 10% and 90% points. Its count includes its share of the bonds, so a formally empty shell has one too.", "Energies are from the Fermi level, and states are counted down to −12 eV, or −17 for As 4s, As 4p and P 3p. A shell may have gaps between its marks, so its centre is a mean and needn't be a level. Weight in a distant band can pull a mark far out, and the centre too.", "Densities of states are of both spins, and are converged to about 5%, except beside narrow peaks and in dips. Those at the Fermi level are averaged over about 0.1 eV, so beside a steep edge they take in its tail.", "The rest of the states lies in shells that aren't named, such as most elements' outer s, or in no orbital, as between the atoms. Most metals' empty p shells aren't projected on, so their neighbours' counts and shares take in part of that weight.", "The empty d shell of Ca is projected on for the shares, and not for the counts.", "The d shell of Ca is wide enough to take in part of the neighbours' states, so its weight at the Fermi level can be too high."], "structure": {"cell": {"a": 3.961, "c": 9.684}, "sites": [["Ca", "2a", 0, 0, 0], ["Ni", "4b", 0, 0.5, 0.2418], ["As", "2a", 0, 0, 0.3746], ["P", "2a", 0, 0, 0.6323]], "relaxed_in": "r²SCAN", "starting_structure": "a calculated one from the Open Quantum Materials Database"}, "values": {"filled_shells": {"Ni 3d": {"electrons_per_atom": 8.9, "centre_eV": -2.19, "lower_mark_eV": -4.2, "upper_mark_eV": -0.7}, "As 4s": {"electrons_per_atom": 1.7, "centre_eV": -12.12, "lower_mark_eV": -13.4, "upper_mark_eV": -6.9}, "As 4p": {"electrons_per_atom": 4.0, "centre_eV": -4.41, "lower_mark_eV": -6.8, "upper_mark_eV": -1.2}, "P 3p": {"electrons_per_atom": 4.0, "centre_eV": -4.74, "lower_mark_eV": -6.8, "upper_mark_eV": -1.5}}, "states_at_the_fermi_level_per_eV_per_atom": 0.44, "mean_states_per_eV_per_atom_in_ranges_from_the_fermi_level": {"−1.5 to 0 eV": 0.75, "−0.3 to 0 eV": 0.6, "0 to 0.3 eV": 0.39, "0 to 1.5 eV": 0.33}, "shares_at_the_fermi_level_percent": {"Ni 3d": 54, "As 4p": 13, "P 3p": 13, "Ca 3d": 11, "As 4s": 2, "the rest": 8}, "states_at_the_fermi_level_per_eV_per_atom_of_its_element": {"Ca 3d": 0.24, "Ni 3d": 0.59, "As 4s": 0.033, "As 4p": 0.29, "P 3p": 0.27}}, "ground_state": {"method": "r²SCAN", "program": "our DFT code", "energy_above_hull_meV_per_atom": 29, "magnetic_order": "none"}, "notes_on_the_results": {"notes": ["Within 1.5 eV of the Fermi level the density of states, per eV and atom and averaged over about 0.1 eV, is highest (1.21) at the lower end of that range. Within 1.5 eV of the Fermi level it is lowest (0.26) at +0.70 eV."]}, "run_times": {"this_property": ["Our DFT code, r²SCAN single point with density of states, 2 runs (5 atoms, 10×10×10 k-mesh, 18×18×18 k-mesh for the density of states): 48 to 60 s each on 4 vCPUs (AMD EPYC).", "Of these, the runs added for the analysis of the shells (methods run: r²SCAN) used 3.2 vCPU-minutes.", "Of these, the runs added for the analysis of the Fermi level (methods run: r²SCAN) used 4.0 vCPU-minutes.", "A calculation may also rest on runs that weren't added for it."]}}